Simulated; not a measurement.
{"property": "adsorption energy", "adsorbate": "PCl3", "adsorbate_name": "phosphorus trichloride", "adsorbate_formula": "Cl3P", "surface": "Ir(111), with a quarter layer of O in fcc hollows (2×2)", "series": ["Adsorption of the compounds MCl3 on Ir(111), with a quarter layer of O in fcc hollows (2×2), changing the central atom M"], "definition": "The energy of the slab with one adsorbate, less those of the relaxed clean slab and the free adsorbate, so that a negative one means binding. It has no zero-point, thermal or spin–orbit term.", "method": "Plane-wave PAW DFT, with a dipole correction and Gaussian smearing of 0.2 eV, extrapolated to none. r²SCAN+rVV10 relaxed the slabs at a cutoff of 570 eV with a shifted 2×2 mesh, and their energies are single points with a shifted 3×3 mesh. rev-vdW-DF2 and vdW-DF2 each relaxed the lowest structure and its references again, with no search of its own (so a looser form may be lower in it) and with the slab scaled to its own lattice, at 510 eV (570 for vdW-DF2). The free adsorbate is in a box, at Γ with 0.01 eV of smearing. The DFT code's cutoffs are the middle of a smooth edge, and its single points have its search for lower electronic states. The slab's runs have no spin.", "slab": "The slab was cut from the bulk crystal, with 4 atomic layers. The lowest 2 are held at the bulk's places. Its cell has 64 Ir and 4 O, and one adsorbate on one side, which is 0.98 per nm².", "search": "The learned potential PET-MAD with D3 and another learned potential proposed poses from 208 starts and 48 further moves. DFT took a few steps in 13 trials, and went on to relax 3. The search was for the whole molecule, and didn't look for its reactions, whose products may lie much lower. Starts were put in contact, so a barrier may lie between the gas and a structure here.", "known_errors": "This sort of face wasn't checked against measurements. On others r²SCAN+rVV10 mostly bound small adsorbates too strongly, with mean errors of 23% for atoms, radicals and CO on bare metals, 31% for other molecules there and 41% on bare conducting compounds. Against the RPA on its own structures, on Cu, Ru, Mo and TiN, r²SCAN+rVV10 bound molecules more strongly by 0.42 eV on average (44%, in 38 cases), and atoms and radicals by 0.45 eV (12%, in 17). rev-vdW-DF2 did so by 21% and 13%. In 70 random cases, two searches that were at least as thorough as this one differed by over 0.05 eV in five (by up to 1.2 eV, or about 50%), and in a sixth only one of them found a minimum with the molecule whole. So a lower structure is missed in a few per cent or more. In 25 cases, 1.3 to 2 times the area moved the energy by 0.02 eV on average (1%), and 0.19 at most. On ten metallic faces two more held layers moved CO's and O's energies by 0.06 eV on average (2%), and by 0.13 at most. ", "adsorption_energy_eV": {"r²SCAN+rVV10": -2.33, "rev-vdW-DF2": -1.89, "vdW-DF2": -1.23}, "agreement": "The 3 functionals agree on the sign. They span 1.10 eV, or 47% of r²SCAN+rVV10's value.", "lower_product_from_another_start": {"about": "So in r²SCAN+rVV10 the whole adsorbate is at best metastable. The barrier to this wasn't calculated and may be high, and other products may lie lower.", "binding": "It is split into Cl2P (bonded to the surface's Ir and O) and Cl (bonded to the surface's Ir). Within the adsorbate 1 P–Cl bond opened. Within the slab 2 Ir–O bonds opened.", "energy_from_the_same_zero_eV": {"r²SCAN+rVV10": -3.54, "rev-vdW-DF2": -3.02, "vdW-DF2": -2.01}}, "log10_of_the_desorption_rate_per_s": {"about": "Only an estimate, which takes the binding energy for the barrier. Its prefactor of 1e16 per second is assumed, and could be off by two or three powers of ten. Each 0.1 eV of error in the energy is about another, and r²SCAN+rVV10 mostly binds too strongly, so the true rate is probably higher, and may lie outside the range. A reaction may come first.", "150 °C": {"r²SCAN+rVV10": -12, "range_over_the_functionals": [-12, 1]}, "300 °C": {"r²SCAN+rVV10": -4, "range_over_the_functionals": [-4, 5]}}, "in_r²SCAN+rVV10": {"geometry": {"about": "A bond here is a distance within 0.4 Å of the sum of two covalent radii, or 0.3 Å with H.", "binding": "Its P is bonded to 1 Ir of the surface.", "bonds_to_the_surface": {"adsorbate P (which had bonds to 3 Cl) to surface Ir": {"ang": [2.18], "bond_index_ICOBI": [0.76]}}, "height_of_its_lowest_P_over_the_outermost_O_ang": 1.15, "its_most_changed_bonds_free_and_adsorbed_ang": {"P–Cl": [[2.056, 2.035], [2.055, 2.035], [2.055, 2.035]]}, "angles_free_and_adsorbed_deg": {"at its bonded P": [[100.6, 100.6, 100.7], [100.3, 100.3, 100.4]]}, "largest_move_in_the_slab_but_for_H_ang": {"Ir": 0.25}, "shortest_distance_to_its_periodic_images_ang": 7.72}, "parts_of_the_energy_eV": {"straining_the_slab": 0.32, "straining_the_adsorbate": 0.01, "joining_the_two_in_those_shapes": -2.66}, "rVV10's_term_within_the_whole_eV": -0.57, "bader_charges_e": {"net_on_the_adsorbate's_atoms": 0.22, "at_its_closest_bonds_before_and_after": {"adsorbate P (which had bonds to 3 Cl)": [1.64, 1.86], "surface Ir": [-0.06, -0.14]}}, "dipole_of_the_free_adsorbate_debye": 0.48, "work_function_clean_and_covered_eV": [5.76, 5.35], "d_band_centre_of_the_clean_site_from_the_fermi_level_eV": {"Ir": -2.27}, "vibrations": {"about": "Harmonic and unscaled. The slab is fixed but for atoms bonded to the adsorbate (unless 6.5 or more times as heavy as their partner), so some modes are partly the slab's. The zero-point change is with all of it fixed. The adsorbed list has only modes with over 12% of their kinetic energy on the adsorbate. Modes against the surface are rough, and those under 100 cm⁻¹ aren't listed.", "free_per_cm": [505, 486, 486, 255, 183, 183], "adsorbed_per_cm": [528, 498, 498, 320, 219, 219, 181, 156, 155, 126, 124], "change_of_zero_point_energy_on_adsorption_eV": 0.05}, "other_relaxed_structures": [{"binding": "Its P is bonded to 3 Ir of the surface, in a hollow with an atom of the next layer beneath it.", "closest_bonds": ["adsorbate P (which had bonds to 3 Cl) to surface Ir (which had 1 O among its neighbours), 2.41 Å", "adsorbate P (which had bonds to 3 Cl) to surface Ir (which had 1 O among its neighbours), 2.41 Å"], "energy_from_the_same_zero_eV": -1.83}], "structure": {"about": "In Å, from the slab's nearest atom, with z along the outward normal.", "cell_ang": [[10.844, 0.0, 0.0], [-5.422, 9.391, 0.0], [0.0, 0.0, 29.0]], "adsorbate": ["P 0.00 0.00 2.18", "Cl -1.56 -0.90 3.12", "Cl 0.00 1.80 3.12", "Cl 1.57 -0.90 3.12"], "nearest_atoms_of_the_slab": ["Ir 0.00 0.00 0.00", "O 0.00 -3.15 1.03", "O 2.73 1.58 1.03", "O -2.73 1.58 1.02", "Ir -2.72 -0.07 -0.18", "Ir -1.30 2.40 -0.18", "Ir 2.72 -0.06 -0.19", "Ir 1.41 -2.33 -0.19", "Ir -1.42 -2.33 -0.19", "Ir 1.31 2.39 -0.19"]}}, "as_the_other_functionals_relaxed_it": {"rev-vdW-DF2": {"lattice_longer_by_percent": 0.6, "bond_from_its_P_to_Ir_ang": 2.21}, "vdW-DF2": {"lattice_longer_by_percent": 4.0, "bond_from_its_P_to_Ir_ang": 2.25}}, "orbital_levels_from_the_vacuum_eV": {"about": "An empty level within 1.2 eV of the vacuum is left out.", "r²SCAN+rVV10": {"free_adsorbate": {"highest_filled": -7.31, "lowest_empty": -2.1}}}, "runs_below": "They are those on the slab with its adsorbate, and any that ran out of memory. The references' had like inputs, and are left out with their warnings. The first steps were stopped after six on purpose, which the DFT code can call a failure.", "run_times": ["relaxations with a learned potential, and not DFT (72 atoms): 19 s on one shared H100.", "search for poses with the learned potential PET-MAD-S 1.6.0 and D3 (72 atoms): 573 s on 16 vCPUs (AMD EPYC).", "r²SCAN+rVV10 first steps from several poses in the DFT code, 4 runs (72 atoms): 685 to 2,858 s each on 8 vCPUs (AMD EPYC, Intel Xeon).", "r²SCAN+rVV10 relaxation (72 atoms): 236 s on 8 vCPUs (AMD EPYC).", "r²SCAN+rVV10 forces at displaced structures, for vibrations, in the DFT code (72 atoms): 2,166 s on 8 vCPUs (AMD EPYC).", "r²SCAN+rVV10 single point, 3 runs (72 atoms): 329 to 867 s each on 8 vCPUs (AMD EPYC).", "rev-vdW-DF2 relaxation, 2 runs (72 atoms): 121 to 130 s each on 8 vCPUs (AMD EPYC).", "rev-vdW-DF2 single point, 2 runs (72 atoms): 156 to 397 s each on 8 vCPUs (Intel Xeon).", "vdW-DF2 relaxation, 2 runs (72 atoms): 270 to 374 s each on 8 vCPUs (AMD EPYC, Intel Xeon).", "vdW-DF2 single point, 2 runs (72 atoms): 80 to 108 s each on 16 vCPUs (AMD EPYC, Intel Xeon)."]}